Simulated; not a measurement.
{"formula": "Ca2Mg3Cu4", "space_group": "C2/m", "property": "electric field gradients and quadrupole couplings", "method": {"name": "r²SCAN", "program": "dft", "known_error": "In our tests on 74 crystals, 83 quadrupole couplings of various elements lay typically 10% from the measured ones, and within 25% four times in five, though small ones can be far off."}, "notes": ["The gradients are for atoms at rest. Vzz is the tensor's principal value of largest size. A coupling is the size of eQVzz/h, for the isotope's tabulated quadrupole moment Q (Stone, IAEA, INDC(NDS)-0833, 2021). A site's number counts its element's sites in the structure's order."], "caution": "Some of these results are doubtful; see the notes after them.", "values": {"sites": {"Ca": {"Vzz_1e21_V_per_m2": -1.75, "asymmetry": 0.16, "isotope": "43Ca", "quadrupole_coupling_size_MHz": 1.72, "highest_NQR_line_MHz": 0.368}, "Mg1": {"Vzz_1e21_V_per_m2": 2.38, "asymmetry": 0.31, "isotope": "25Mg", "quadrupole_coupling_size_MHz": 11.4, "highest_NQR_line_MHz": 3.37}, "Mg2": {"Vzz_1e21_V_per_m2": 0.73, "asymmetry": 0.5, "isotope": "25Mg", "quadrupole_coupling_size_MHz": 3.49, "highest_NQR_line_MHz": 1.0}, "Cu1": {"Vzz_1e21_V_per_m2": 3.65, "asymmetry": 0.68, "Vzz_axis": "at 71° to its shortest bond (to Cu)", "isotope": "63Cu", "quadrupole_coupling_size_MHz": 19.4, "highest_NQR_line_MHz": 10.4}, "Cu2": {"Vzz_1e21_V_per_m2": -2.96, "asymmetry": 0.91, "Vzz_axis": "along c (towards a neighbouring Cu)", "isotope": "63Cu", "quadrupole_coupling_size_MHz": 15.7, "highest_NQR_line_MHz": 8.89}}}, "structure": {"cell": {"a": 15.463, "b": 4.182, "c": 5.572, "beta": 98.58}, "sites": [["Ca", "4i", 0.3348, 0, 0.9162], ["Mg", "2a", 0, 0, 0], ["Mg", "4i", 0.1046, 0, 0.5487], ["Cu", "4i", 0.2687, 0, 0.4053], ["Cu", "4i", 0.4964, 0, 0.2864]], "relaxed_in": "r²SCAN", "starting_structure": "a calculated one from the Alexandria database"}, "ground_state": {"method": "r²SCAN", "program": "dft", "energy_above_hull_meV_per_atom": 61, "magnetic_order": "none"}, "notes_on_the_results": {"notes": ["By Löwdin's projections, Cu1's d orbitals hold 9.81 electrons, and dxy + dx²−y² − (dxz + dyz)/2 − dz² is +0.01, with z along the axis of Vzz; Cu2's d orbitals hold 9.83 electrons, and dxy + dx²−y² − (dxz + dyz)/2 − dz² is +0.01, with z along the axis of Vzz. These counts move charge from anions to cations, so they compare only between sites with like neighbours, and to about 0.03 electron. A positive imbalance makes Vzz more positive, but uneven p orbitals, which aren't counted, often outweigh it.", "At Ca, Mg1 and Mg2, a coarser mesh of k-points may change the gradient by up to a quarter, or by 0.04 × 10²¹ V/m² where it is small.", "Where the asymmetry is near 1, Vzz's sign and axis say little."]}, "run_times": {"this_property": ["r²SCAN single point with electric field gradients, 2 runs (9 atoms): 23 s (1,152 k-points) and 44 s (2,304 k-points) on 16 vCPUs (AMD EPYC).", "r²SCAN single point (9 atoms, 576 k-points): 20 s on 16 vCPUs (AMD EPYC).", "Together these used 23 vCPU-minutes."]}}